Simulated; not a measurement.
{"formula": "K6ZnF12", "space_group": "R-3", "property": "a calculation that gave no result", "of": {"calculation": "a sum over the Fermi surface"}, "method": {"name": "a sum over the Fermi surface, for the crystal as relaxed in r²SCAN", "program": "dft"}, "notes": ["The remaining notes are on the crystal's structure and ground state.", "r²SCAN can give a metal moments that are too large, or that the real one lacks, and can choose the wrong order."], "caution": "The crystal's structure or ground state is in some doubt; see the notes after the results.", "structure": {"cell": {"a": 10.838, "c": 10.237}, "sites": [["K", "18f", 0.0573, 0.4852, 0.3271], ["Zn", "3a", 0, 0, 0], ["F", "18f", 0.0349, 0.1651, 0.8948], ["F", "18f", 0.0673, 0.4934, 0.0603]], "relaxed_in": "r²SCAN", "starting_structure": "a calculated one from the Alexandria database"}, "ground_state": {"method": "r²SCAN", "program": "dft", "energy_above_hull_meV_per_atom": 50, "magnetic_order": "ferromagnetic"}, "notes_on_the_results": {"notes": ["The sums over the Fermi surface didn't settle. Its pockets are too small for the densest k-meshes that were used.", "The remaining notes are on the crystal's structure and ground state.", "Its largest moments lie on anions, and r²SCAN could have missed a gap that needs a distortion, or an order of the orbitals or charges.", "The ground state's Fermi level lies less than 0.1 eV above a gap of about 0.6 eV, with 1 electron between them for every 19 atoms, and less than 0.1 eV below a gap of about 0.6 eV, with 1 hole between them for every 19 atoms. The crystal's carriers and moments are those of holes in its anions' p bands. A functional without exact exchange spreads such holes too far, and so can a hybrid on the same symmetric structure. A real crystal would probably trap them, on single anions or in bonds between two, and not be a magnetic metal."]}, "run_times": {"this_calculation": ["r²SCAN single point with band energies, 54 runs (19 atoms, 324 k-points, spin-polarised): from 52 s (bands at 46 k-points) to 5.1 min (bands at 529 k-points) on 16 vCPUs, summing to 2.0 h.", "BoltzTraP2, band interpolation and Boltzmann transport, 5 runs (19 atoms, 2 bands): from 2 s (46 irreducible k-points) to 26 s (2,446 irreducible k-points) on 4 vCPUs (Intel Xeon), summing to 35 s.", "BoltzTraP2, band interpolation and Boltzmann transport, 2 runs (19 atoms, 2 bands): 2.0 min (6,793 irreducible k-points) and 13 min (16,406 irreducible k-points) on 32 vCPUs.", "Together these used 40 vCPU-hours."]}}